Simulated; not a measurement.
{"formula": "CdBiSb", "space_group": "C2", "property": "optical response and colour of a metal", "method": {"name": "r²SCAN+rVV10", "program": "dft", "known_error": "In our tests on 21 metals, its reflectance near 633 nm missed the measured one by 4 percentage points in the median, but by 19 to 28 in copper, TiN and AuAl₂, and in an earlier test by 38 in VN."}, "notes": ["The spectrum is that of independent particles, without local fields or spin–orbit coupling. The free electrons' damping isn't calculated, but taken as 0.1 eV. The transitions between bands are smeared by 0.1 eV, and their lifetimes, which would smooth peaks and dips, are left out.", "A reflectance is a flat surface's at normal incidence, and the colour is that of its mirror reflection in daylight. They and ε are means over polarisations. The film is free-standing and has that mean ε, and the sunlight is AM1.5G. The sphere is far smaller than the wavelength, and a value for a range is a mean over photon energy.", "The lowest plasmon is taken as the first energy at which ε₁ rises through zero with an ε₂ under 2, or under 5 if that zero is sharp. The strongest peak of energy loss can lie far higher. Over 8 eV ε₁ often grazes zero, so the plasmon can be many eV wide, and another zero could have counted. Its energy hasn't been tested against measurement."], "structure": {"cell": {"a": 4.702, "b": 12.471, "c": 6.32, "beta": 95.57}, "sites": [["Cd", "4c", 0.0053, 0, 0.2537], ["Bi", "4c", 0.0666, 0.6664, 0.7427], ["Sb", "4c", 0.0476, 0.354, 0.2318]], "relaxed_in": "r²SCAN+rVV10", "starting_structure": "a calculated one from the Alexandria database"}, "values": {"unscreened_plasma_energy_of_free_electrons_eV": 1.74, "least_unscreened_plasma_energy_over_polarisations_eV": 0.84, "polarisation_of_plasmon_and_onset": "in the direction in which the crystal conducts best", "lowest_plasmon_eV": 12.14, "interband_onset_eV": null, "reflectance_percent": {"450 nm": 67, "550 nm": 68, "633 nm": 67, "650 nm": 66}, "permittivity_at_633_nm": {"ε1": -4.1, "ε2": 40}, "interband_ε2": {"0.5 eV": 47, "0.75 eV": 38, "1 eV": 46, "1.25 eV": 49, "1.5 eV": 49, "2 eV": 39, "3 eV": 17, "5 eV": 3.8}, "plasmonic_quality_−ε1/ε2_at_633_nm": 0.1, "colour_CIELAB": {"L*": 86, "a*": -1, "b*": 0, "C*": 1}, "sunlight_absorbed_by_an_opaque_piece_percent": 34, "daylight_through_a_10_nm_film_percent": 12, "width_of_hyperbolic_range_eV": 0.0, "absorption_of_a_small_sphere_in_water_um2_per_um3": {"400 to 700 nm": 9.4, "700 to 1350 nm": 2.4}, "mean_interband_ε2_from_800_to_2500_nm": 45}, "ground_state": {"method": "r²SCAN+rVV10", "program": "dft", "energy_above_hull_meV_per_atom": 103, "magnetic_order": "none"}, "notes_on_the_results": {"notes": ["The free electrons' plasma energy is 1.74 eV (2.8 nearly perpendicular to the ab plane, 0.9 at 6° from a and 0.8 along b). The plasmon is given for light polarised in the direction in which the crystal conducts best. That polarisation's ε₁ first rises through zero at 0.23 eV, but with an ε₂ of 78 that is too damped to count as a plasmon. The lowest zero that is sharp, or has little loss, is the plasmon at 12.14 eV.", "Up to 8 eV, the mean ε₂ of the transitions between bands has local peaks of 54 at 0.4 eV and 49 at 1.2 eV. For light polarised in the direction in which the crystal conducts best, the ε₂ of the transitions between bands is already over 1 at 0.3 eV, the lowest energy that is looked at, so no onset is given. A clear window, in which it stays under 1 just above the plasmon, is looked for only where the plasmon lies under 5 eV.", "At 633 nm, by axis, ε is −19 + 43i along b, −5.8 + 33i nearly perpendicular to the ab plane and 13 + 43i at 3° from a. Depending on the polarisation, the reflectance runs from 62 to 73%, a contrast of 11 points.", "The absorption of a small sphere of it in water has no strong, clear peak between 0.5 and 5 eV, but rises to 138 μm² per μm³ by 5 eV. The sphere's plasmon needs ε₁ near −3.5 and a small ε₂.", "From 0.95 eV to 2.16 eV, ε₁ is negative for one polarisation and positive for another. But to count as hyperbolic it has to be larger in size than ε₂ in both, and no such range is 0.05 eV wide. Within that stretch it comes nearest at 1.90 eV, where ε is −19 + 47i along b and 16 + 41i at 3° from a.", "The remaining notes are on the crystal's structure and ground state.", "Spin–orbit coupling takes the ground state's density of states at the Fermi level from 0.10 to 0.13 per eV per atom."]}, "run_times": {"this_property": ["r²SCAN+rVV10 single point with independent-particle optics (6 atoms, 360 k-points, 180-point k-mesh for the optics, 102 bands, k·p interpolation between the k-points): 2.3 min on 4 vCPUs (AMD EPYC)."]}}